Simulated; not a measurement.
{"formula": "Si2.833Te0.167N4", "space_group": "P6_3/m", "property": "random alloy", "of": {"alloy": "(Si1-xTex)3N4", "x": 0.056}, "method": {"name": "r²SCAN on a special quasirandom cell of 126 atoms, at 0 K and without the entropy of mixing; the gap is HSE06's without spin–orbit coupling, self-consistent on one k-point, plus what a dense mesh adds in the end members, and with degenerate band edges averaged", "program": "The DFT code, and icet 4.0 for the arrangement", "known_error": "In our tests on 150 semiconductors to which it gave 1 to 4 eV, HSE06 missed the measured gap by 0.3 eV on average, and was up to about 1 eV too narrow in ionic ones."}, "notes": ["In our tests two codes' mixing energies differed by up to 1.3 meV per atom, which here would be 0.06 eV in the interaction parameter.", "The cell holds only 3 Te atoms, so it is a rough stand-in for a random alloy.", "The distances are means over each shared site's 4 nearest atoms.", "The formation energy is relative to diamond Si, trigonal Te and N₂ molecules.", "Coordinates of k are in the reciprocal axes of the conventional cell."], "structure": {"cell": {"a": 7.642, "c": 2.963}, "sites": [[{"Si": 0.944, "Te": 0.056}, "6h", 0.1713, 0.4045, 0.25], ["N", "2c", "1/3", "2/3", 0.25], ["N", "6h", 0.3261, 0.297, 0.25]], "relaxed_in": "r²SCAN", "starting_structure": "one between the relaxed Si3N4 and N4Te3, both begun in the structure of Si3N4, which is a measured one from the Crystallography Open Database"}, "values": {"band_gap_eV": 3.06, "band_gap_with_spin_orbit_eV": null, "gap_type": null, "bowing_at_this_x_eV": null, "end_members_gaps_in_this_structure_eV": {"Si3N4": 5.77}, "mixing_energy_meV_per_atom": 74.4, "interaction_parameter_eV_per_shared_site": 3.31, "formation_energy_eV_per_atom": -1.076, "density_g_per_cm3": 3.48, "volume_Å3_per_atom": 10.71, "volume_above_vegards_law_percent": -0.3, "mean_nearest_neighbour_distances_Å": {"Si–N": 1.74, "Te–N": 2.08}}, "ground_state": {"method": "r²SCAN", "program": "dft", "energy_above_hull_meV_per_atom": 136}, "notes_on_the_results": {"notes": ["The valence top has only 21% of its weight at Γ and the conduction bottom has only 16% of its weight near k = (0, 0, 0.44). So the gap is neither direct nor indirect, and may be that of an impurity level within Si3N4's gap.", "The gap with spin–orbit coupling has no value, since the conduction bottom's levels lie 0.15 eV apart in this cell, and the coupling moves them differently. Taken as it stands, the coupling's change of −0.15 eV would give 2.91 eV.", "The bowing has no value, since the end members' structures differ too much. Taken as they stand, the gaps would give 56.59 eV.", "That figure is of the gap from Γ to near k = (0, 0, 0.44), which is 6.27 eV in Si3N4 and 1.88 in N4Te3.", "In the form that it relaxes to, N4Te3 has a gap of 1.10 eV.", "N4Te3 keeps this space group, but differs much from Si3N4 in its atoms' places or its cell's shape, and the mixing energy and Vegard's law are taken from that form.", "By a learned potential, N4Te3 would distort in this structure and gain 124 meV per atom. Its energy and volume leave that out, while the alloy's cell was free to distort, so the mixing energy may be too low, and the departure from Vegard's law may be the distortion's.", "Among measured and predicted phases the hull is of Si3N4 (P6_3/m), solid N2 (Pa-3) and Te, and lies 62 meV per atom below those end members.", "The structure is the supercell's average, in Si3N4's symmetry, and the atoms lie up to 0.61 Å from its sites. A learned potential took the relaxation's first steps, and DFT finished it."]}, "run_times": {"this_property": ["r²SCAN single point, 2 runs (14 atoms): 7 s (72 k-points, spin-polarised) and 8 s (325 k-points) on 4 vCPUs (Intel Xeon).", "r²SCAN relaxation (14 atoms, 72 k-points, 4 steps): 6 s on 4 vCPUs (Intel Xeon).", "r²SCAN single point with band energies, 2 runs (14 atoms, 72 k-points): 5 s (bands at 9 k-points) and 15 s (bands at 65 k-points) on 4 vCPUs (Intel Xeon).", "The learned potential PET-MAD, first guess at the structure, which DFT may not use (14 atoms): 12 s on 4 vCPUs (AMD EPYC).", "r²SCAN single point, 5 runs (14 atoms): from 9 s (45 k-points, spin-polarised) to 17 s (72 k-points) on 4 vCPUs, summing to 64 s.", "r²SCAN relaxation, 3 runs: from 6 s (14 atoms, 112 k-points, 8 steps) to 85 s (126 atoms, 2×2×2 k-mesh, 9 steps) on 16 vCPUs (AMD EPYC), summing to 1.7 min.", "r²SCAN relaxation (14 atoms, 45 k-points, 2 steps): 6 s on 4 vCPUs (AMD EPYC).", "r²SCAN single point with band energies, 5 runs (14 atoms): from 7 s (9 k-points, bands at 7 k-points) to 18 s (45 k-points, bands at 55 k-points) on 4 vCPUs, summing to 52 s.", "r²SCAN single point with band energies (126 atoms, 1 k-point, bands at 13 k-points): 54 s on 16 vCPUs (AMD EPYC).", "The learned potential PET-MAD, relaxations of the shaken end members, with the choice of their supercell (126 atoms): 2.5 min on 4 vCPUs (AMD EPYC).", "HSE06 single point with band energies, 4 runs (14 atoms, bands at 7 k-points): from 13 s (63 k-points) to 35 s (96 k-points) on 16 vCPUs (AMD EPYC), summing to 98 s.", "icet and the learned potential PET-MAD, search for a special quasirandom structure, and its relaxation to start DFT from (126 atoms): 1.9 min on 4 vCPUs (AMD EPYC).", "r²SCAN+SOC single point with band energies, 2 runs (14 atoms, 9 k-points, bands at 7 k-points): 13 to 23 s each on 4 vCPUs (Intel Xeon).", "r²SCAN+SOC single point with band energies (126 atoms, 1 k-point, bands at 2 k-points): 54 s on 16 vCPUs (AMD EPYC).", "HSE06 single point with unfolded bands (126 atoms, 1 k-point, bands at 6 k-points): 19 min on 16 vCPUs (AMD EPYC).", "Together these used 6.8 vCPU-hours.", "Its runs, timed or not, include those on its pure end members."]}}